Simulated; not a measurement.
{"formula": "Rb2Li2PbO4", "space_group": "C2/m", "property": "relaxed structure and formation energy", "method": {"name": "r²SCAN", "program": "dft", "known_error": "On oxides and halides in our tests, it missed measured formation enthalpies by 0.07 eV per atom and volumes by 1% on average. Its competing phases and elements may have used any of our builds. Put on one zero, their energies agreed within 0.13 meV per atom in nine of ten, but about one magnetic run in fifty ended in another state."}, "notes": ["A learned potential took the relaxation's first steps, and DFT finished it. No distortion of lower symmetry was looked for, except any that an order of spins or orbitals brings, so the crystal may be unstable against one.", "The values with spin–orbit coupling rest on a further run, with no atom moved. All the others leave it out. In our tests on four compounds of Pb, formation energies lay 0.12 eV per atom below measured enthalpies on average without the coupling, and 0.03 below with it.", "The hull is built from a list of measured and predicted phases of these elements, in the same method. Most of those were relaxed by a learned potential and then loosely by DFT, which in a few left the potential's cell as it was.", "Without spin–orbit coupling, which lowers free atoms of Tl, Pb, Bi and Po, the cohesive energy is too high.", "A label such as O1 counts that element's sites, in the structure's order.", "The formation energy is relative to bcc Rb, bcc Li, fcc Pb and O₂ molecules.", "Our list of phases has no other structure of this formula, so none was compared.", "The gap in r²SCAN is typically 20 to 30% too narrow, by our tests."], "structure": {"cell": {"a": 12.331, "b": 3.43, "c": 6.505, "beta": 109.21}, "sites": [["Rb", "4i", 0.1401, 0, 0.5613], ["Li", "4i", 0.3185, 0, 0.0113], ["Pb", "2a", 0, 0, 0], ["O", "4i", 0.1871, 0, 0.1289], ["O", "4i", 0.4796, 0, 0.2124]], "relaxed_in": "r²SCAN", "before_relaxation": {"source": "a calculated one from the Alexandria database", "space_group": "C2/m", "cell": {"a": 12.552, "b": 3.49, "c": 6.614, "beta": 109.46}, "sites": [["Rb", "4i", 0.1398, 0, 0.5626], ["Li", "4i", 0.3191, 0, 0.0098], ["Pb", "2a", 0, 0, 0], ["O", "4i", 0.1877, 0, 0.1301], ["O", "4i", 0.48, 0, 0.2127]]}}, "values": {"formation_energy_eV_per_atom": -1.574, "energy_above_hull_meV_per_atom": 0, "cohesive_energy_eV_per_atom": 3.67, "band_gap_eV": 2.08, "gap_is_direct": false, "least_direct_gap_eV": 2.26, "density_g_per_cm3": 5.83, "volume_Å3_per_atom": 14.44, "magnetic_order": "none", "formation_energy_with_spin_orbit_eV_per_atom": -1.547, "band_gap_with_spin_orbit_eV": 2.1, "least_direct_gap_with_spin_orbit_eV": 2.27, "dimensions_of_bonding": 3, "is_polar": false, "nearest_neighbours_Å": {"Li–O": 1.93, "Pb–O": 2.18, "Rb–O": 2.95}, "neighbours": {"Rb": "7 O (4 at 2.95, 2 at 3.01 and 1 at 3.05 Å) and 1 Li at 3.03 Å [1 more O at 3.54 Å]", "Li": "4 O (2 at 1.93, 1 at 1.99 and 1 at 2.01 Å) [LiO₄ tetrahedron, angles 101 to 125°]", "Pb": "6 O (2 at 2.18 and 4 at 2.27 Å) [PbO₆ octahedron, angles 82 to 98°]", "O1": "3 Li (2 at 1.93 and 1 at 2.01 Å), 1 Pb at 2.18 Å and 3 Rb (2 at 2.95 and 1 at 3.05 Å)", "O2": "1 Li at 1.99 Å, 2 Pb at 2.27 Å and 4 Rb (2 at 2.95 and 2 at 3.01 Å)"}, "shortest_distances_of_other_pairs_Å": {"Li–Li": 2.38, "Li–Pb": 2.84, "Rb–Rb": 3.28, "Pb–Pb": 3.43, "Rb–Pb": 3.49}, "lowest_mixture_of_other_formulas": [{"formula": "Rb2Li14Pb3O14", "space_group": "Immm", "share_of_atoms": 0.524, "formation_energy_eV_per_atom": -1.764, "structure_is_from": "the Materials Project"}, {"formula": "Rb4PbO4", "space_group": "P-1", "share_of_atoms": 0.286, "formation_energy_eV_per_atom": -1.358, "structure_is_from": "the Materials Project"}, {"formula": "Rb2PbO3", "space_group": "Pnma", "share_of_atoms": 0.191, "formation_energy_eV_per_atom": -1.349, "structure_is_from": "the Materials Project"}], "energy_above_that_mixture_meV_per_atom": -5}, "notes_on_the_results": {"notes": ["Through its 4 O, Li shares edges with 2 Li and 2 Pb, and corners with 2 Li (Li–O–Li 125°) and 1 Pb. Through its 6 O, Pb shares edges with 4 Li and 2 Pb, and corners with 2 Li. That count leaves out Rb.", "The relaxed crystal is itself among the listed phases, one from Alexandria.", "No moments survive from a start with parallel spins.", "The band gap is indirect, from the zone-boundary point k = (1, 0, −0.5) to Γ. The least direct gap lies at Γ. Here k is in the reciprocal axes of the conventional cell."]}, "run_times": {"relaxation_and_ground_state": ["The learned potential PET-MAD, first guess at the structure, which DFT may not use (9 atoms): 18 s on 4 vCPUs (Intel Xeon).", "r²SCAN single point, 3 runs (9 atoms): from 7 s (80 k-points, spin-polarised) to 11 s (324 k-points) on 4 vCPUs (Intel Xeon), summing to 28 s.", "r²SCAN relaxation (9 atoms, 80 k-points, 5 steps): 7 s on 4 vCPUs (Intel Xeon).", "r²SCAN single point with band energies, 2 runs (9 atoms, 80 k-points): 5 s (bands at 21 k-points) and 10 s (bands at 142 k-points) on 4 vCPUs (Intel Xeon).", "r²SCAN+SOC single point with band energies (9 atoms, 60 k-points, bands at 12 k-points): 5 s on 16 vCPUs (Intel Xeon).", "Together these used 5.9 vCPU-minutes."]}}